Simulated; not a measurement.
{"formula": "Ba6MgZn5", "space_group": "Cmmm", "property": "orbital make-up of the electronic states", "method": {"name": "r²SCAN, with Löwdin's projections of the states", "program": "our DFT code", "known_error": "In our tests on 61 crystals, our DFT code and VASP agreed within 0.05 eV on a centre and 1 point on a share nine times in ten, but another choice of orbitals often changes a share by 10 to 60% of itself, and typically moves a centre by 0.1 eV, or by 0.3 for an early metal's d and 0.7 for a metal's p."}, "notes": ["Our DFT code projects the states on free atoms' orbitals, made orthogonal by Löwdin's method, and our own script averages over energy, so counts and shares are approximate.", "A shell's centre is the mean energy of the middle 80% of its filled states, over all its element's atoms, and its marks are the means around their 10% and 90% points. Its count includes its share of the bonds, so a formally empty shell has one too.", "In our tests against measurement (in arXiv:1505.05245 and arXiv:2007.11150), r²SCAN put the d states of Zn and Cd 1.6 to 3.2 eV too high.", "Energies are from the Fermi level, and states are counted down to −17 eV. A shell may have gaps between its marks, so its centre is a mean and needn't be a level. Weight in a distant band can pull a mark far out, and the centre too.", "Densities of states are of both spins, and are converged to about 5%, except beside narrow peaks and in dips. Those at the Fermi level are averaged over about 0.1 eV, so beside a steep edge they take in its tail.", "The rest of the states lies in shells that aren't named, such as most elements' outer s, or in no orbital, as between the atoms. Most metals' empty p shells aren't projected on, so their neighbours' counts and shares take in part of that weight.", "The empty d shell of Ba is projected on for the shares, and not for the counts.", "The d shell of Ba is wide enough to take in part of the neighbours' states, so its weight at the Fermi level can be too high.", "These states are calculated without spin–orbit coupling, which would split Ba 5p."], "structure": {"cell": {"a": 5.802, "b": 17.478, "c": 8.305}, "sites": [["Ba", "4k", 0, 0, 0.2656], ["Ba", "8n", 0, 0.3286, 0.2542], ["Mg", "2b", 0.5, 0, 0], ["Zn", "2c", 0.5, 0, 0.5], ["Zn", "4i", 0, 0.155, 0], ["Zn", "4j", 0, 0.1666, 0.5]], "relaxed_in": "r²SCAN", "starting_structure": "a calculated one from the Alexandria database"}, "values": {"filled_shells": {"Ba 5p": {"electrons_per_atom": 6.0, "centre_eV": -14.13, "lower_mark_eV": -14.4, "upper_mark_eV": -13.9}, "Zn 3d": {"electrons_per_atom": 10.0, "centre_eV": -7.18, "lower_mark_eV": -7.2, "upper_mark_eV": -7.1}}, "states_at_the_fermi_level_per_eV_per_atom": 0.74, "mean_states_per_eV_per_atom_in_ranges_from_the_fermi_level": {"−1.5 to 0 eV": 0.66, "−0.3 to 0 eV": 0.9, "0 to 0.3 eV": 0.68, "0 to 1.5 eV": 0.72}, "shares_at_the_fermi_level_percent": {"Ba 5d": 64, "the rest": 36}, "states_at_the_fermi_level_per_eV_per_atom_of_its_element": {"Ba 5d": 0.95, "Zn 3d": 0.005}}, "ground_state": {"method": "r²SCAN", "program": "our DFT code", "energy_above_hull_meV_per_atom": 42, "magnetic_order": "none"}, "notes_on_the_results": {"notes": ["Within 1.5 eV of the Fermi level the density of states, per eV and atom and averaged over about 0.1 eV, is highest (1.19) at −0.35 eV. It stays above half of that from −0.83 to +1.13 eV. Within 1.5 eV of the Fermi level it is lowest (0.11) at the lower end of that range."]}, "run_times": {"this_property": ["Our DFT code, r²SCAN single point with density of states, 2 runs (12 atoms, 245 k-points, 1,152-point k-mesh for the density of states): 52 to 55 s each on 16 vCPUs (AMD EPYC).", "Of these, the runs added for the analysis of the shells (methods run: r²SCAN) used 14 vCPU-minutes.", "Of these, the runs added for the analysis of the Fermi level (methods run: r²SCAN) used 15 vCPU-minutes.", "A calculation may also rest on runs that weren't added for it."]}}